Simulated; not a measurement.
{"formula": "Sr2AuIn6", "space_group": "P-3m1", "property": "Bader charges", "method": {"name": "r²SCAN, with Bader's analysis of the density", "program": "our DFT code", "known_error": "In our tests on over 100 crystals, our DFT code's and VASP's mean charges of an element differed by 0.01 e in the median, and by about 0.3 e at most, in perchlorates, where our DFT code's match a calculation with all the electrons."}, "notes": ["A Bader charge is not an oxidation state: in a salt it's usually smaller, and in an alloy it also counts how the atoms share the space.", "Our own script averages the atoms' charges, and gives any maximum of the density on a bond between two like atoms of a non-metal or metalloid to those atoms.", "Electrons between the atoms, as in an electride, count as an atom's unless the density has a maximum there.", "The values leave out spin–orbit coupling."], "values": {"mean_charges_e": {"Sr": 1.34, "Au": -1.07, "In": -0.27}, "mean_basin_volumes_Å3": {"Sr": 21.0, "Au": 29.1, "In": 28.6}}, "structure": {"cell": {"a": 6.586, "c": 6.46}, "sites": [["Sr", "2d", "1/3", "2/3", 0.1452], ["Au", "1a", 0, 0, 0], ["In", "6i", 0.1732, 0.8268, 0.6784]], "relaxed_in": "r²SCAN", "starting_structure": "a calculated one from the Alexandria database"}, "ground_state": {"method": "r²SCAN", "program": "our DFT code", "energy_above_hull_meV_per_atom": 67, "magnetic_order": "none"}, "run_times": {"this_property": ["Our DFT code, r²SCAN single point with Bader charges (9 atoms, 486 k-points): 40 s on 4 vCPUs (Intel Xeon)."]}}